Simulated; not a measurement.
{"material": "amorphous Ga₀.₈Sr₀.₂O₁.₄ on 4H-SiC", "family": "amorphous insulators on GaN and silicon carbide", "design": {"channel": "4H-SiC", "host": "Ga", "guest": "Sr", "share": 0.2, "nitrogen": 0}, "what": "one cell of amorphous Ga₀.₈Sr₀.₂O₁.₄", "formula": "Ga40Sr10O70", "method": "Quenched from the melt with the learned potential PET-MAD, which also gave the vibrations, and relaxed with its cell in r²SCAN (our DFT code). The gap with vibrations is from one snapshot, so its difference from the gap at rest is noisy. A gap is at Γ. It passes over one filled level for every 20 anions, and up to as many empty ones that are spread over fewer than ten atoms. The optical permittivity is from r²SCAN in VASP.", "check_against_measurements": {"summary": "Barriers for holes were compared with 18 photoemission values from three groups, mostly of simple oxides on GaN. A change of insulator within one group's values was 0.63 eV off, against 1.03 eV for predicting no change, but among the metal oxides alone it was hardly better than predicting no change. Barriers for electrons failed the same check (1.6 eV off, no better than no change), and oxynitrides, the interface's own dipole and the other properties are unchecked.", "properties": {"barrier for holes": {"bar": "missed, with an error in a change of 0.63 eV, where 0.5 was allowed and predicting no change gives 1.03", "least_change_taken_as_resolved": "0.65 eV"}}, "failed": {"barrier for electrons": "an error in a change of 1.63 eV, against a bar of 0.50 and 1.60 for predicting no change"}}, "known_limit": "Against 12 measured cases on GaN and SiC, ten of this method's conduction edges were within about 0.8 eV, as often high as low. MgO's was about 3 eV too low, and that of an oxide of Al and Ti 1.5 eV too high. So a change in the barrier for electrons between insulators was no better than predicting none.", "caveats": ["By our own rule, a cell is partly crystallised if its cations' strongest Bragg peak is over half a perfect crystal's. Glassy ones have 0.15 to 0.4 of it, and some lie between.", "The hybrid's gaps of these glasses can miss those of real films by about 2 eV either way. Silica's is 9.9 eV against a measured 8.9 (Afanas'ev and Stesmans, 2000), and MgO's barriers on GaN are 2.3 eV for holes and 0.1 for electrons, against a measured 1.2 and 2.8 (Supardan and colleagues, 2019)."], "quench_ps": 14.4, "partly_crystallised": false, "density_g_cm3": 4.583, "optical_permittivity_zz": 3.121, "gap_ev": {"r2scan": 2.665, "hse06": 3.782, "dielectric_dependent_pbe0": 5.202, "dielectric_dependent_pbe0_with_vibrations": 5.008}, "cations": {"Ga": {"anions_around": 4.175, "median_bond_angstrom": 1.856}, "Sr": {"anions_around": 6.4, "median_bond_angstrom": 2.58}}, "largest_force_left_ev_angstrom": 0.031, "structure_from_learned_potential": {"lattice_angstrom": [[12.002, 0.0, 0.0], [0.0, 12.002, 0.0], [0.0, 0.0, 12.002]], "sites_fractional": [["Sr", 0.9517, 0.109, 0.4039], ["Ga", 0.5586, 0.8172, 0.9515], ["Ga", 0.7765, 0.8324, 0.3771], ["Ga", 0.3744, 0.3083, 0.5187], ["Sr", 0.2235, 0.1321, 0.7052], ["O", 0.5451, 0.4754, 0.5903], ["O", 0.6516, 0.8935, 0.0465], ["O", 0.7448, 0.8523, 0.2337], ["O", 0.6022, 0.2859, 0.2848], ["Ga", 0.8886, 0.2146, 0.0351], ["O", 0.6489, 0.0793, 0.1448], ["Ga", 0.2453, 0.445, 0.7069], ["O", 0.3331, 0.9106, 0.7363], ["O", 0.2698, 0.2002, 0.5012], ["Ga", 0.6169, 0.9816, 0.5323], ["Ga", 0.1838, 0.9393, 0.2871], ["O", 0.6627, 0.7117, 0.9153], ["Ga", 0.8452, 0.4314, 0.9019], ["O", 0.2718, 0.3479, 0.0269], ["Ga", 0.7285, 0.0239, 0.0161], ["O", 0.0377, 0.2204, 0.0239], ["O", 0.338, 0.3325, 0.6672], ["O", 0.3862, 0.0985, 0.3027], ["O", 0.4259, 0.1234, 0.7566], ["O", 0.873, 0.0599, 0.0266], ["O", 0.7727, 0.336, 0.6501], ["Ga", 0.4265, 0.6233, 0.0964], ["O", 0.4594, 0.6258, 0.4031], ["Ga", 0.1192, 0.3599, 0.3027], ["O", 0.5048, 0.7192, 0.647], ["O", 0.6367, 0.7784, 0.429], ["O", 0.1347, 0.074, 0.3316], ["Ga", 0.9763, 0.8094, 0.4833], ["O", 0.3919, 0.9919, 0.9771], ["O", 0.5564, 0.6644, 0.1825], ["O", 0.1098, 0.4649, 0.1808], ["O", 0.3671, 0.5125, 0.2012], ["O", 0.9876, 0.4417, 0.9648], ["Ga", 0.6529, 0.413, 0.6845], ["Ga", 0.531, 0.7298, 0.3162], ["O", 0.2963, 0.892, 0.3822], ["Sr", 0.4194, 0.3771, 0.8896], ["Sr", 0.3359, 0.1556, 0.1022], ["Ga", 0.6412, 0.742, 0.5806], ["Ga", 0.8082, 0.5841, 0.4799], ["Sr", 0.7534, 0.6716, 0.1264], ["Ga", 0.3213, 0.5382, 0.3499], ["Ga", 0.424, 0.9903, 0.8299], ["Ga", 0.6878, 0.9728, 0.767], ["O", 0.0758, 0.9978, 0.7655], ["O", 0.0766, 0.6477, 0.8429], ["O", 0.8286, 0.9272, 0.7984], ["O", 0.8089, 0.2809, 0.9073], ["Ga", 0.7887, 0.1956, 0.5998], ["O", 0.6906, 0.5173, 0.4023], ["O", 0.8725, 0.9258, 0.4433], ["Ga", 0.1511, 0.2874, 0.9466], ["Ga", 0.3085, 0.8744, 0.0317], ["O", 0.0234, 0.667, 0.0779], ["O", 0.7484, 0.5105, 0.9865], ["O", 0.7613, 0.2047, 0.4494], ["O", 0.189, 0.8262, 0.9474], ["Ga", 0.429, 0.9719, 0.3739], ["Ga", 0.5316, 0.1855, 0.6741], ["O", 0.6576, 0.0919, 0.6478], ["Ga", 0.9408, 0.9772, 0.6997], ["Ga", 0.3971, 0.8356, 0.6194], ["O", 0.7977, 0.2696, 0.1426], ["O", 0.5, 0.8776, 0.2688], ["O", 0.5843, 0.2942, 0.7731], ["O", 0.6025, 0.0393, 0.3929], ["Sr", 0.042, 0.6489, 0.2855], ["O", 0.5178, 0.2352, 0.5284], ["Sr", 0.8527, 0.7123, 0.7731], ["O", 0.2255, 0.9507, 0.1398], ["Ga", 0.2172, 0.7616, 0.4367], ["Ga", 0.0705, 0.5298, 0.512], ["O", 0.3482, 0.5454, 0.759], ["Sr", 0.0764, 0.0192, 0.9671], ["Sr", 0.1571, 0.8012, 0.733], ["O", 0.2422, 0.2817, 0.2576], ["O", 0.5555, 0.9044, 0.821], ["Ga", 0.1407, 0.6835, 0.9807], ["O", 0.4275, 0.7708, 0.0232], ["Ga", 0.0428, 0.5021, 0.8073], ["Ga", 0.6479, 0.2369, 0.149], ["O", 0.2625, 0.6049, 0.0356], ["Ga", 0.2485, 0.4703, 0.1127], ["O", 0.0802, 0.6844, 0.4983], ["Ga", 0.5445, 0.4995, 0.4363], ["O", 0.8914, 0.5068, 0.7776], ["O", 0.1543, 0.3899, 0.8261], ["O", 0.2454, 0.6675, 0.3217], ["O", 0.1737, 0.4687, 0.4087], ["Ga", 0.9843, 0.5158, 0.0962], ["O", 0.5977, 0.5202, 0.7827], ["O", 0.4669, 0.94, 0.5284], ["Ga", 0.623, 0.9371, 0.1987], ["O", 0.5703, 0.2675, 0.0171], ["O", 0.684, 0.8829, 0.6259], ["O", 0.8812, 0.5359, 0.2025], ["O", 0.9082, 0.1057, 0.6179], ["Ga", 0.4776, 0.5745, 0.6919], ["O", 0.6713, 0.0843, 0.8844], ["O", 0.9969, 0.2895, 0.3419], ["Ga", 0.6141, 0.1945, 0.403], ["O", 0.8681, 0.7098, 0.4051], ["O", 0.1141, 0.5007, 0.6544], ["Ga", 0.6215, 0.5659, 0.9274], ["O", 0.9703, 0.8349, 0.6357], ["O", 0.7488, 0.6414, 0.6105], ["O", 0.4903, 0.5327, 0.991], ["Ga", 0.2554, 0.1647, 0.3545], ["O", 0.9287, 0.4943, 0.4698], ["Sr", 0.8216, 0.3768, 0.3171], ["Ga", 0.6612, 0.2369, 0.8976], ["O", 0.2222, 0.1589, 0.9063], ["O", 0.086, 0.841, 0.3631], ["O", 0.4083, 0.4211, 0.4202], ["O", 0.2795, 0.7554, 0.5749]]}, "structure_after_r2scan": {"lattice_angstrom": [[11.756, 0.007, 0.197], [0.007, 12.179, 0.265], [0.197, 0.265, 12.117]], "sites_fractional": [["Sr", 0.9492, 0.107, 0.3962], ["Ga", 0.5612, 0.8135, 0.9493], ["Ga", 0.7771, 0.8333, 0.3678], ["Ga", 0.3694, 0.3072, 0.5146], ["Sr", 0.218, 0.1431, 0.7038], ["O", 0.5503, 0.477, 0.5968], ["O", 0.6548, 0.8894, 0.0385], ["O", 0.7513, 0.8516, 0.2245], ["O", 0.5986, 0.2804, 0.2789], ["Ga", 0.8873, 0.2104, 0.035], ["O", 0.6452, 0.0738, 0.1319], ["Ga", 0.2464, 0.4448, 0.7072], ["O", 0.3349, 0.897, 0.7403], ["O", 0.2687, 0.1972, 0.4962], ["Ga", 0.6178, 0.9846, 0.5326], ["Ga", 0.1873, 0.9439, 0.2872], ["O", 0.6669, 0.7092, 0.9118], ["Ga", 0.8443, 0.4318, 0.9153], ["O", 0.2705, 0.3463, 0.0341], ["Ga", 0.7288, 0.021, 0.0028], ["O", 0.0391, 0.2162, 0.0287], ["O", 0.3285, 0.3294, 0.6606], ["O", 0.3884, 0.0978, 0.2957], ["O", 0.4203, 0.1124, 0.7426], ["O", 0.8738, 0.0597, 0.0174], ["O", 0.7768, 0.3303, 0.649], ["Ga", 0.4257, 0.6239, 0.1003], ["O", 0.4571, 0.6277, 0.4073], ["Ga", 0.1186, 0.3657, 0.3174], ["O", 0.507, 0.7172, 0.6496], ["O", 0.636, 0.7766, 0.4245], ["O", 0.1382, 0.0791, 0.322], ["Ga", 0.9741, 0.8127, 0.4811], ["O", 0.3859, 0.9895, 0.9697], ["O", 0.5553, 0.6695, 0.1829], ["O", 0.1071, 0.4674, 0.1911], ["O", 0.3652, 0.5147, 0.2062], ["O", 0.9876, 0.4411, 0.9764], ["Ga", 0.6583, 0.4106, 0.6879], ["Ga", 0.5288, 0.7312, 0.3154], ["O", 0.2975, 0.8956, 0.384], ["Sr", 0.4204, 0.3837, 0.8982], ["Sr", 0.3423, 0.1462, 0.0928], ["Ga", 0.6441, 0.746, 0.5757], ["Ga", 0.8088, 0.5865, 0.4749], ["Sr", 0.7601, 0.6738, 0.122], ["Ga", 0.3212, 0.542, 0.3533], ["Ga", 0.4203, 0.9838, 0.8237], ["Ga", 0.6878, 0.9734, 0.7606], ["O", 0.0766, 0.9996, 0.766], ["O", 0.0775, 0.6477, 0.8467], ["O", 0.8278, 0.9256, 0.7965], ["O", 0.8066, 0.2834, 0.9116], ["Ga", 0.7908, 0.1957, 0.5947], ["O", 0.6923, 0.5185, 0.4035], ["O", 0.8645, 0.9254, 0.4391], ["Ga", 0.1529, 0.2893, 0.9515], ["Ga", 0.3053, 0.8713, 0.0316], ["O", 0.0153, 0.6648, 0.0782], ["O", 0.7458, 0.5084, 0.9992], ["O", 0.7584, 0.206, 0.4479], ["O", 0.1843, 0.8245, 0.9527], ["Ga", 0.4344, 0.974, 0.3734], ["Ga", 0.5307, 0.1877, 0.6724], ["O", 0.6565, 0.0907, 0.6442], ["Ga", 0.9436, 0.9786, 0.6971], ["Ga", 0.3964, 0.8308, 0.6202], ["O", 0.7985, 0.2609, 0.1464], ["O", 0.5018, 0.8793, 0.2685], ["O", 0.5791, 0.2908, 0.7718], ["O", 0.6011, 0.0428, 0.3936], ["Sr", 0.0441, 0.6538, 0.2842], ["O", 0.5163, 0.2377, 0.527], ["Sr", 0.8472, 0.7128, 0.7681], ["O", 0.2263, 0.9489, 0.1389], ["Ga", 0.2181, 0.7635, 0.4386], ["Ga", 0.0699, 0.5345, 0.5172], ["O", 0.3528, 0.5354, 0.7622], ["Sr", 0.0803, 0.0202, 0.9653], ["Sr", 0.1537, 0.8055, 0.7368], ["O", 0.2465, 0.2958, 0.2662], ["O", 0.5571, 0.9034, 0.8209], ["Ga", 0.1393, 0.6803, 0.9823], ["O", 0.426, 0.7694, 0.0236], ["Ga", 0.0439, 0.5059, 0.8128], ["Ga", 0.6454, 0.229, 0.1469], ["O", 0.2592, 0.5992, 0.0391], ["Ga", 0.2499, 0.4632, 0.1214], ["O", 0.0772, 0.6863, 0.4984], ["Ga", 0.5441, 0.5043, 0.4445], ["O", 0.8893, 0.5085, 0.7877], ["O", 0.1544, 0.3929, 0.8312], ["O", 0.2492, 0.674, 0.3243], ["O", 0.1754, 0.4731, 0.4152], ["Ga", 0.9825, 0.5142, 0.1044], ["O", 0.6051, 0.514, 0.7888], ["O", 0.4678, 0.9355, 0.5273], ["Ga", 0.6256, 0.9312, 0.1872], ["O", 0.5664, 0.2614, 0.0159], ["O", 0.6852, 0.8825, 0.6227], ["O", 0.8764, 0.5366, 0.2104], ["O", 0.9106, 0.1038, 0.6107], ["Ga", 0.4858, 0.5734, 0.6972], ["O", 0.672, 0.0854, 0.8745], ["O", 0.9945, 0.2916, 0.3551], ["Ga", 0.61, 0.1953, 0.4021], ["O", 0.8707, 0.7135, 0.4002], ["O", 0.1145, 0.5062, 0.6586], ["Ga", 0.6242, 0.5649, 0.93], ["O", 0.9739, 0.8426, 0.6306], ["O", 0.7522, 0.6443, 0.6057], ["O", 0.4881, 0.5359, 0.9948], ["Ga", 0.259, 0.1683, 0.3499], ["O", 0.9307, 0.497, 0.4705], ["Sr", 0.8162, 0.375, 0.3169], ["Ga", 0.6589, 0.2335, 0.8944], ["O", 0.2272, 0.1666, 0.9049], ["O", 0.0852, 0.8451, 0.3616], ["O", 0.4109, 0.4251, 0.4238], ["O", 0.2761, 0.7561, 0.5767]]}, "run_times": ["r²SCAN and HSE06 on the channel's crystal in our DFT code (8 atoms): 8 s on 16 vCPUs (Intel Xeon).", "melt, quench and vibrations of the glass with PET-MAD, 6 runs (120 atoms): 3,420 to 3,560 s each on 4 vCPUs (AMD EPYC).", "r²SCAN relaxation of the glass in our DFT code, 6 runs (120 atoms): 211 to 1,237 s each on 16 vCPUs (AMD EPYC).", "levels of the glass in our DFT code, once with HSE06 and twice with dielectric-dependent PBE0, 6 runs (120 atoms): 498 to 1,607 s each on 16 vCPUs (AMD EPYC, Intel Xeon).", "melt and quench of the insulator on the channel with PET-MAD, 10 runs (288 atoms): 855 to 1,769 s each on 16 vCPUs (AMD EPYC, Intel Xeon).", "r²SCAN relaxation of the stack in our DFT code, 10 runs (384 atoms): 223 to 893 s each on 16 vCPUs (AMD EPYC, Intel Xeon)."]}